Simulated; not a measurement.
{"material": "amorphous Ti₀.₇Si₀.₃O₂ on monolayer WS₂", "family": "amorphous insulators on monolayer channels", "design": {"channel": "WS2", "host": "Ti", "guest": "Si", "share": 0.3, "nitrogen": 0}, "what": "one cell of amorphous Ti₀.₇Si₀.₃O₂", "formula": "Ti25O72Si11", "method": "Quenched from the melt with the learned potential PET-MAD, which also gave the vibrations, and relaxed with its cell in r²SCAN (our DFT code). The gap with vibrations is from one snapshot, so its difference from the gap at rest is noisy. A gap is at Γ. It passes over one filled level for every 20 anions, and up to as many empty ones that are spread over fewer than ten atoms. The number of empty levels that are passed over is 1 in r²SCAN, 1 in HSE06, and in dielectric-dependent PBE0 1 at rest and 3 in the snapshot. So those four gaps may not all end on the same level. With 1 empty level passed over in each, and the same filled ones, the gaps would be 3.80, 5.03, 6.45 and 6.22 eV. Our DFT code is version 0.2.0, and VASP is version 6.6.1, in our patched build r10. PET-MAD gives forces in two ways, as the gradient of its energy and by a quicker direct prediction, which needn't agree with it. This cell was quenched with the gradient, and the glasses in the method's own check against measurements with the direct forces. The optical permittivity is from r²SCAN in VASP.", "check_against_measurements": {"summary": "This method failed its check, against 20 barriers for holes by photoemission on MoS₂ and WS₂ of one or more layers. A change of insulator was 1.31 eV off (root mean square), where 0.5 was allowed and predicting no change gives 1.28. The values were 1.0 eV off, and the worst, one each of TiO₂ and ZnO, 2.5 eV. Three changes of channel on silica were 0.95 eV off, against 0.57. Six conduction edges by internal photoemission were from 0.4 eV too low to 1.4 eV too high. These figures are from before hydrogen was tethered to the anions in the melt. The channel's gap, which the barrier for electrons subtracts, is unchecked, as are the density, the permittivity and the bonds.", "properties": {}}, "caveats": ["By our own rule, a cell is partly crystallised if its cations' strongest Bragg peak is over half a perfect crystal's. Glassy ones have 0.15 to 0.4 of it, and some lie between.", "The hybrid's gaps of these glasses can miss those of real films by about 2 eV either way. Silica's is 9.9 eV against a measured 8.9 (Afanas'ev and Stesmans, 2000)."], "quench_ps": 14.1, "partly_crystallised": false, "density_g_cm3": 2.489, "optical_permittivity_zz": 3.19, "gap_ev": {"r2scan": 3.799, "hse06": 5.033, "dielectric_dependent_pbe0": 6.446, "dielectric_dependent_pbe0_with_vibrations": 6.31}, "cations": {"Si": {"anions_around": 4.0, "median_bond_angstrom": 1.621}, "Ti": {"anions_around": 4.52, "median_bond_angstrom": 1.827}}, "largest_force_left_ev_angstrom": 0.018, "structure_from_learned_potential": {"lattice_angstrom": [[12.202, 0.0, 0.0], [0.0, 12.202, 0.0], [0.0, 0.0, 12.202]], "sites_fractional": [["O", 0.9801, 0.5032, 0.9634], ["O", 0.2207, 0.4091, 0.392], ["O", 0.2999, 0.6138, 0.4925], ["O", 0.7268, 0.7707, 0.5923], ["O", 0.4084, 0.9242, 0.2418], ["O", 0.559, 0.1695, 0.6839], ["Ti", 0.932, 0.2946, 0.0973], ["Ti", 0.9479, 0.9077, 0.9051], ["Ti", 0.3889, 0.6645, 0.7763], ["O", 0.3181, 0.307, 0.1651], ["Ti", 0.5086, 0.4784, 0.9395], ["O", 0.7934, 0.3297, 0.1288], ["O", 0.9791, 0.184, 0.1803], ["Ti", 0.5349, 0.3087, 0.6379], ["Ti", 0.6429, 0.0925, 0.7748], ["O", 0.639, 0.3908, 0.9228], ["Si", 0.3087, 0.1769, 0.1362], ["O", 0.2577, 0.8482, 0.5763], ["O", 0.9443, 0.8206, 0.0261], ["O", 0.9898, 0.5629, 0.7625], ["Si", 0.8872, 0.1707, 0.858], ["Si", 0.4859, 0.9952, 0.1619], ["Ti", 0.4474, 0.9168, 0.913], ["O", 0.8756, 0.0451, 0.8998], ["O", 0.9561, 0.1771, 0.7443], ["O", 0.1034, 0.6093, 0.1106], ["Ti", 0.1141, 0.8809, 0.6055], ["O", 0.1471, 0.1296, 0.8238], ["O", 0.4988, 0.9249, 0.05], ["O", 0.4422, 0.7144, 0.6456], ["Si", 0.789, 0.5997, 0.3281], ["O", 0.4045, 0.5386, 0.0431], ["O", 0.121, 0.6165, 0.3482], ["O", 0.696, 0.6702, 0.395], ["Ti", 0.8444, 0.7829, 0.1336], ["O", 0.1879, 0.4398, 0.0071], ["Si", 0.7182, 0.3564, 0.8249], ["O", 0.592, 0.6083, 0.9774], ["O", 0.3145, 0.9775, 0.9174], ["Si", 0.9046, 0.5264, 0.8575], ["O", 0.9357, 0.2472, 0.9538], ["O", 0.619, 0.2769, 0.2872], ["O", 0.8721, 0.84, 0.7942], ["Ti", 0.184, 0.5313, 0.4719], ["Ti", 0.743, 0.8433, 0.7219], ["Si", 0.0811, 0.1392, 0.7082], ["Si", 0.3892, 0.796, 0.2692], ["O", 0.2554, 0.1825, 0.0117], ["O", 0.8141, 0.6181, 0.8867], ["O", 0.5457, 0.0158, 0.8484], ["Ti", 0.4742, 0.5685, 0.1635], ["O", 0.7546, 0.2162, 0.8302], ["Ti", 0.1051, 0.6247, 0.6928], ["Ti", 0.335, 0.3701, 0.3027], ["O", 0.46, 0.5368, 0.8129], ["O", 0.7272, 0.7855, 0.0462], ["O", 0.2443, 0.6351, 0.7546], ["O", 0.3873, 0.3344, 0.6398], ["O", 0.2222, 0.1248, 0.2216], ["O", 0.4702, 0.714, 0.2041], ["O", 0.6484, 0.8812, 0.4208], ["O", 0.4177, 0.3508, 0.9431], ["Ti", 0.9078, 0.9312, 0.3421], ["Si", 0.0765, 0.4922, 0.0541], ["O", 0.4016, 0.4963, 0.2759], ["O", 0.6049, 0.0147, 0.2173], ["O", 0.2324, 0.3438, 0.8138], ["O", 0.0448, 0.8454, 0.4814], ["O", 0.898, 0.5993, 0.4044], ["O", 0.0084, 0.7724, 0.2722], ["O", 0.0237, 0.4043, 0.1394], ["Si", 0.5474, 0.242, 0.3925], ["Ti", 0.0831, 0.0791, 0.193], ["O", 0.0792, 0.0228, 0.6446], ["O", 0.6488, 0.7843, 0.8173], ["O", 0.0351, 0.996, 0.3036], ["O", 0.2619, 0.7668, 0.2372], ["O", 0.8167, 0.6537, 0.2098], ["O", 0.1755, 0.4701, 0.6162], ["O", 0.7494, 0.4745, 0.3169], ["Ti", 0.2391, 0.3432, 0.6693], ["O", 0.07, 0.6267, 0.5397], ["O", 0.7154, 0.9904, 0.7006], ["Ti", 0.1772, 0.0322, 0.9301], ["O", 0.8552, 0.8087, 0.4274], ["Ti", 0.6946, 0.6959, 0.9324], ["O", 0.4161, 0.7783, 0.8688], ["O", 0.5755, 0.1147, 0.4203], ["O", 0.0973, 0.0191, 0.0593], ["O", 0.6484, 0.3724, 0.7134], ["O", 0.8299, 0.9023, 0.2195], ["Ti", 0.6633, 0.0138, 0.3551], ["Ti", 0.1304, 0.6986, 0.2256], ["Ti", 0.276, 0.3313, 0.9556], ["Ti", 0.688, 0.3868, 0.2161], ["O", 0.0881, 0.9263, 0.8677], ["Si", 0.7271, 0.7815, 0.4606], ["O", 0.076, 0.7698, 0.6973], ["O", 0.145, 0.2307, 0.6357], ["O", 0.58, 0.315, 0.4989], ["O", 0.8099, 0.037, 0.3819], ["O", 0.8367, 0.416, 0.8215], ["O", 0.5914, 0.4736, 0.149], ["Ti", 1.0, 0.7053, 0.4213], ["O", 0.4124, 0.7873, 0.4001], ["Ti", 0.3562, 0.7474, 0.5295], ["O", 0.4239, 0.1113, 0.138], ["O", 0.4187, 0.267, 0.3696]]}, "structure_after_r2scan": {"lattice_angstrom": [[11.794, 0.316, -0.053], [0.316, 12.151, -0.084], [-0.053, -0.084, 12.382]], "sites_fractional": [["O", 0.9641, 0.5196, 0.9681], ["O", 0.219, 0.3953, 0.4039], ["O", 0.3077, 0.6071, 0.4909], ["O", 0.7317, 0.7737, 0.6154], ["O", 0.4056, 0.9177, 0.2291], ["O", 0.5664, 0.1727, 0.6755], ["Ti", 0.9364, 0.3003, 0.0932], ["Ti", 0.96, 0.9184, 0.932], ["Ti", 0.3891, 0.669, 0.7721], ["O", 0.3088, 0.2972, 0.1717], ["Ti", 0.5048, 0.4879, 0.9509], ["O", 0.7923, 0.3449, 0.1167], ["O", 0.9729, 0.1888, 0.1812], ["Ti", 0.5441, 0.3101, 0.6226], ["Ti", 0.6472, 0.1027, 0.7781], ["O", 0.6394, 0.403, 0.9176], ["Si", 0.3074, 0.1706, 0.1282], ["O", 0.255, 0.8379, 0.582], ["O", 0.9483, 0.84, 0.056], ["O", 0.9889, 0.5699, 0.7662], ["Si", 0.893, 0.1781, 0.8587], ["Si", 0.4928, 0.9845, 0.1578], ["Ti", 0.4703, 0.9143, 0.9079], ["O", 0.8792, 0.0558, 0.9032], ["O", 0.9599, 0.1818, 0.7451], ["O", 0.1053, 0.6098, 0.1082], ["Ti", 0.106, 0.879, 0.594], ["O", 0.1627, 0.1166, 0.8071], ["O", 0.5154, 0.9139, 0.0457], ["O", 0.4515, 0.7064, 0.6429], ["Si", 0.771, 0.5995, 0.3341], ["O", 0.3854, 0.5586, 0.0467], ["O", 0.1256, 0.6083, 0.3448], ["O", 0.6901, 0.665, 0.4236], ["Ti", 0.8429, 0.7906, 0.1576], ["O", 0.1804, 0.4403, 0.9867], ["Si", 0.7177, 0.3667, 0.8185], ["O", 0.5844, 0.6213, 0.9868], ["O", 0.3293, 0.9771, 0.9247], ["Si", 0.8968, 0.5376, 0.8548], ["O", 0.9464, 0.2556, 0.9509], ["O", 0.6283, 0.2709, 0.2754], ["O", 0.8726, 0.8447, 0.8308], ["Ti", 0.1887, 0.5266, 0.4727], ["Ti", 0.7478, 0.8471, 0.7469], ["Si", 0.0847, 0.1377, 0.6995], ["Si", 0.389, 0.7955, 0.2726], ["O", 0.2549, 0.1837, 0.0047], ["O", 0.797, 0.6322, 0.8726], ["O", 0.5472, 0.0367, 0.8539], ["Ti", 0.4562, 0.5638, 0.1686], ["O", 0.7569, 0.2272, 0.8291], ["Ti", 0.0991, 0.6294, 0.6892], ["Ti", 0.3318, 0.3586, 0.306], ["O", 0.4562, 0.5412, 0.8217], ["O", 0.7313, 0.7912, 0.0586], ["O", 0.2377, 0.6466, 0.7496], ["O", 0.3905, 0.3365, 0.6187], ["O", 0.219, 0.1089, 0.2026], ["O", 0.4762, 0.7045, 0.2183], ["O", 0.6518, 0.8807, 0.4375], ["O", 0.4171, 0.3587, 0.9552], ["Ti", 0.9308, 0.9196, 0.3619], ["Si", 0.0723, 0.4965, 0.0477], ["O", 0.3869, 0.4882, 0.277], ["O", 0.6101, 0.9993, 0.2206], ["O", 0.2459, 0.3337, 0.7992], ["O", 0.0491, 0.8493, 0.4607], ["O", 0.8954, 0.5787, 0.3927], ["O", 0.993, 0.7618, 0.2708], ["O", 0.0298, 0.4079, 0.1336], ["Si", 0.5656, 0.2347, 0.3841], ["Ti", 0.0749, 0.0724, 0.1764], ["O", 0.0737, 0.0231, 0.6327], ["O", 0.6342, 0.818, 0.8421], ["O", 0.0353, 0.9811, 0.2785], ["O", 0.2586, 0.7642, 0.2402], ["O", 0.7935, 0.6642, 0.2243], ["O", 0.1746, 0.4741, 0.6178], ["O", 0.7167, 0.4833, 0.3074], ["Ti", 0.2407, 0.3396, 0.6575], ["O", 0.0653, 0.6246, 0.5345], ["O", 0.7267, 0.9921, 0.7143], ["Ti", 0.1835, 0.0264, 0.92], ["O", 0.8591, 0.7895, 0.4448], ["Ti", 0.6844, 0.7113, 0.9453], ["O", 0.4153, 0.7821, 0.8607], ["O", 0.6034, 0.109, 0.411], ["O", 0.0768, 0.0282, 0.0355], ["O", 0.6466, 0.3801, 0.7071], ["O", 0.8104, 0.8994, 0.2558], ["Ti", 0.6879, 0.9934, 0.3523], ["Ti", 0.1284, 0.6935, 0.2267], ["Ti", 0.2757, 0.3271, 0.943], ["Ti", 0.6776, 0.387, 0.2044], ["O", 0.0992, 0.9133, 0.8692], ["Si", 0.7279, 0.7769, 0.4848], ["O", 0.0531, 0.7751, 0.6803], ["O", 0.1449, 0.228, 0.6268], ["O", 0.5986, 0.3108, 0.4879], ["O", 0.8338, 0.0241, 0.4111], ["O", 0.8374, 0.4254, 0.8155], ["O", 0.568, 0.4584, 0.1257], ["Ti", 0.9888, 0.6879, 0.4175], ["O", 0.4087, 0.7955, 0.4025], ["Ti", 0.3617, 0.7407, 0.5282], ["O", 0.4294, 0.1038, 0.1297], ["O", 0.4295, 0.2576, 0.3664]]}, "run_times": ["r²SCAN and HSE06 on the channel in our DFT code, 2 runs (3 to 12 atoms): 22 to 28 s each on 16 vCPUs (AMD EPYC, Intel Xeon).", "melt and quench of the film with PET-MAD, 16 runs (132 atoms): 2,001 to 2,601 s each on 4 vCPUs (AMD EPYC).", "relaxation of the sheet on the film with PET-MAD and D3, 16 runs (168 atoms): 428 to 1,498 s each on 4 vCPUs (AMD EPYC).", "r²SCAN+rVV10 relaxation of the stack in our DFT code, 16 runs (168 atoms): 64 to 154 s each on 16 vCPUs (AMD EPYC, Intel Xeon).", "melt, quench and vibrations of the glass with PET-MAD, on its energy's gradient, 6 runs (108 atoms): 2,874 to 3,163 s each on 4 vCPUs (Intel Xeon).", "r²SCAN relaxation of the glass in our DFT code, 6 runs (108 atoms): 190 to 304 s each on 16 vCPUs (AMD EPYC).", "levels of the glass in our DFT code, once with HSE06 and twice with dielectric-dependent PBE0, 6 runs (108 atoms): 334 to 1,108 s each on 16 vCPUs (AMD EPYC, Intel Xeon)."]}